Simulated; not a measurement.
{"formula": "RbLiPbCl4", "space_group": "P2_1/m", "property": "relaxed structure and formation energy", "method": {"name": "r²SCAN+rVV10", "program": "dft"}, "notes": ["A learned potential took the relaxation's first steps, and DFT finished it. No distortion of lower symmetry was looked for, except any that an order of spins or orbitals brings, so the crystal may be unstable against one.", "The values with spin–orbit coupling rest on a further run, with no atom moved. All the others leave it out. In our tests on four compounds of Pb, formation energies lay 0.12 eV per atom below measured enthalpies on average without the coupling, and 0.03 below with it.", "The hull is built from a list of measured and predicted phases of these elements, in the same method. Most of those were relaxed by a learned potential and then loosely by DFT, which in a few left the potential's cell as it was.", "Without spin–orbit coupling, which lowers free atoms of Tl, Pb, Bi and Po, the cohesive energy is too high.", "A label such as Cl1 counts that element's sites, in the structure's order.", "The formation energy is relative to bcc Rb, bcc Li, fcc Pb and Cl₂ molecules.", "Our list of phases has no other structure of this formula, so none was compared.", "Without spin–orbit coupling, the gap in r²SCAN+rVV10 of a halide of Tl or Pb is typically about 10% too narrow.", "With spin–orbit coupling a gap in r²SCAN+rVV10 is usually too narrow, so it needn't be nearer the real one than the gap without."], "values": {"formation_energy_eV_per_atom": -1.869, "energy_above_hull_meV_per_atom": 37, "cohesive_energy_eV_per_atom": 3.41, "band_gap_eV": 4.36, "gap_is_direct": false, "least_direct_gap_eV": 4.46, "density_g_per_cm3": 3.88, "volume_Å3_per_atom": 26.98, "magnetic_order": "none", "formation_energy_with_spin_orbit_eV_per_atom": -1.823, "band_gap_with_spin_orbit_eV": 3.75, "least_direct_gap_with_spin_orbit_eV": 3.79, "dimensions_of_bonding": 3, "is_polar": false, "nearest_neighbours_Å": {"Li–Cl": 2.28, "Pb–Cl": 2.89, "Rb–Cl": 3.17}, "neighbours": {"Rb": "8 Cl at 3.17 to 3.56 Å", "Li": "4 Cl (1 at 2.28, 1 at 2.29 and 2 at 2.30 Å) [LiCl₄ tetrahedron, angles 98 to 115°]", "Pb": "6 Cl at 2.89 to 2.99 Å [PbCl₆ trigonal prism]", "Cl1": "1 Li at 2.28 Å, 1 Pb at 2.90 Å and 3 Rb (1 at 3.26 and 2 at 3.56 Å)", "Cl2": "1 Li at 2.29 Å, 1 Pb at 2.89 Å and 1 Rb at 3.17 Å", "Cl3": "1 Li at 2.30 Å, 2 Pb at 2.94 and 2.99 Å and 2 Rb at 3.38 and 3.48 Å"}, "shortest_distances_of_other_pairs_Å": {"Li–Pb": 3.47, "Rb–Li": 3.78}, "lowest_mixture_of_other_formulas": [{"formula": "RbPb2Cl5", "space_group": "P2_1/c", "share_of_atoms": 0.457, "formation_energy_eV_per_atom": -1.698, "structure_is_by_analogy": true}, {"formula": "LiCl", "space_group": "Fm-3m", "share_of_atoms": 0.286, "formation_energy_eV_per_atom": -2.126, "structure_is_from": "the Materials Project"}, {"formula": "Rb3PbCl5", "space_group": "Pnma", "share_of_atoms": 0.257, "formation_energy_eV_per_atom": -2.031, "structure_is_from": "the Materials Project"}], "energy_above_that_mixture_meV_per_atom": 37}, "structure": {"cell": {"a": 6.638, "b": 6.803, "c": 8.874, "beta": 109.5}, "sites": [["Rb", "2e", 0.2357, 0.25, 0.4353], ["Li", "2e", 0.7185, 0.25, 0.8116], ["Pb", "2e", 0.2724, 0.25, 0.9461], ["Cl", "2e", 0.9186, 0.25, 0.6472], ["Cl", "2e", 0.9268, 0.25, 0.0752], ["Cl", "4f", 0.48, 0.5052, 0.7736]], "relaxed_in": "r²SCAN+rVV10", "before_relaxation": {"source": "a calculated one from the Alexandria database", "space_group": "P2_1/m", "cell": {"a": 6.906, "b": 7.113, "c": 8.997, "beta": 108.71}, "sites": [["Rb", "2e", 0.2332, 0.25, 0.4387], ["Li", "2e", 0.732, 0.25, 0.8201], ["Pb", "2e", 0.279, 0.25, 0.9522], ["Cl", "2e", 0.9365, 0.25, 0.6588], ["Cl", "2e", 0.9496, 0.25, 0.0778], ["Cl", "4f", 0.4979, 0.5001, 0.7821]]}}, "notes_on_the_results": {"notes": ["Through its 4 Cl, Li shares edges with 2 Pb, and corners with 2 Pb. Through its 6 Cl, Pb shares edges with 2 Li and 2 Pb, and corners with 2 Li. That count leaves out Rb.", "No moments survive from a start with parallel spins.", "The band gap is indirect, from a point near k = (0.01, 0.35, 0.48) to a point near k = (0.5, 0.34, 0). The least direct gap lies at a point near k = (0.5, 0.34, 0). Here k is in the reciprocal axes of the conventional cell."], "on_the_method": {"known_error": "On compounds with a large volume per atom in our tests, it missed measured formation enthalpies by 0.06 eV per atom and volumes by 1.7% on average. Its competing phases and elements may have used any of our builds. Put on one zero, their energies agreed within 0.13 meV per atom in nine of ten, but about one magnetic run in fifty ended in another state."}}, "run_times": {"relaxation_and_ground_state": ["The learned potential PET-MAD, first guess at the structure, which DFT may not use (14 atoms): 11 s on 4 vCPUs (Intel Xeon).", "r²SCAN+rVV10 single point, 2 runs (14 atoms): 8 s (3×3×3 k-mesh) and 15 s (24 k-points, spin-polarised) on 4 vCPUs (Intel Xeon).", "r²SCAN+rVV10 single point (14 atoms, 96 k-points): 8 s on 16 vCPUs (Intel Xeon).", "r²SCAN+rVV10 relaxation (14 atoms, 24 k-points, 7 steps): 7 s on 16 vCPUs (Intel Xeon).", "r²SCAN+rVV10 single point with band energies, 3 runs (14 atoms, 24 k-points): from 6 s (bands at 65 k-points) to 17 s (bands at 86 k-points) on 16 vCPUs (Intel Xeon), summing to 32 s.", "r²SCAN+rVV10 single point with band energies (14 atoms, 24 k-points, bands at 17 k-points): 16 s on 4 vCPUs (Intel Xeon).", "r²SCAN+rVV10+SOC single point with band energies, 2 runs (14 atoms, 3×3×3 k-mesh): 10 s (bands at 15 k-points) and 16 s (with a search for the band edges over many further k-points) on 16 vCPUs (Intel Xeon).", "Together these used 23 vCPU-minutes."]}}